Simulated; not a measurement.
{"formula": "Cs4PbBr6", "space_group": "R-3c", "property": "lattice thermal conductivity", "of": {"temperature_K": 300}, "method": {"name": "the phonons' Boltzmann equation with three-phonon, four-phonon and isotope scattering, and wave-like tunnelling between branches, on forces from r²SCAN+rVV10", "program": "The DFT code, phono3py 4.13 and FourPhonon 1.3, with our own scripts for the force constants", "known_error": "In our tests near 300 K, some in PBEsol, crystals that were too anharmonic for this method or had imaginary modes came out at 0.3 to 4 times the measured value."}, "notes": ["An element's sites are numbered in the order in which the structure lists them.", "Wavevectors q are in the reciprocal axes of the conventional cell.", "The vibrations are calculated without spin–orbit coupling, which can shift them with such heavy atoms.", "The remaining notes are on the crystal's structure and ground state.", "Without spin–orbit coupling, the gap in r²SCAN+rVV10 of a halide of Tl or Pb is typically about 10% too narrow.", "With spin–orbit coupling a gap in r²SCAN+rVV10 is usually too narrow, so it needn't be nearer the real one than the gap without."], "caution": "Some of these results are doubtful; see the notes after them.", "values": {"conductivity_W_per_m_K": null}, "structure": {"cell": {"a": 13.597, "c": 17.244}, "sites": [["Cs", "6a", 0, 0, 0.25], ["Cs", "18e", 0.3769, 0, 0.25], ["Pb", "6b", 0, 0, 0], ["Br", "36f", 0.0297, 0.1948, 0.398]], "relaxed_in": "r²SCAN+rVV10", "starting_structure": "a measured one from the Crystallography Open Database"}, "ground_state": {"method": "r²SCAN+rVV10", "program": "dft", "energy_above_hull_meV_per_atom": 0, "magnetic_order": "none"}, "notes_on_the_results": {"notes": ["The conductivity isn't settled, since in displacements as large as thermal motion's at 300 K the cubic forces are 34.1% of the harmonic ones, and we trust force constants of the lattice at rest only up to 30%. Its phonons' widths are on average 6.7% of their frequencies. The fitted force constants give no imaginary phonon.", "The solution itself came to 0.28 W/(m K), as a mean over directions. That and the figures below may be far off, and count as no values. In our tests, crystals that were too anharmonic mostly came out at 0.4 to 0.9 times their measured conductivities, but CuI at 4 times. The force constants were fitted to the forces in 64 randomly displaced supercells, with Born charges found by perturbation theory with r²SCAN.", "By direction, the solution came to 0.24 W/(m K) in the plane of a and b, and 0.35 along c.", "The heat capacity is 0.98 MJ/(m³ K). In displacements as large as classical thermal motion's, the cubic forces are 34% of the harmonic ones. The strongest bonds set that figure, which says little of a loosely held atom. Over all the modes, most of which carry little heat, the phonons' widths are on average 6.7% of their frequencies. Four-phonon collisions make 12% of the scattering of those that carry the heat.", "Half of the heat is carried by phonons below 19 cm⁻¹, and nine tenths below 56, in a spectrum that reaches 131. Half is carried by free paths of over 6.6 nm, in modes that hold 1.1% of the heat capacity. Half is carried by phonons that are faster than 1.1 km/s, and half by those that live longer than 5.2 ps. These medians follow whichever modes still carry the heat, so more scattering can raise them.", "By frequency, in steps of 10 cm⁻¹ from zero, the shares of the heat are 20, 32, 22, 9, 5, 4, 2, 1 and 1%, with 5% above 90. By branch, counted from the lowest at each wavevector, the first 6 carry 20, 20, 19, 6, 8 and 2%, and the other 60 together 25%.", "These are the 8 modes with the largest shares of the heat on this mesh of 375 wavevectors, each with its number of equivalent wavevectors, its frequency, speed and lifetime, and their joint share: branch 3 at q = (1/5, 0, 0), ×6, 13 cm⁻¹, 2.1 km/s, 12 ps, 4.9%; branch 3 at q = (0, 0, 1/5), ×2, 10 cm⁻¹, 2.5 km/s, 30 ps, 3.7%; branch 3 at q = (1/5, 0, 1/5), ×6, 16 cm⁻¹, 2.2 km/s, 9.2 ps, 3.3%; branch 2 at q = (1/5, 0, 0), ×6, 8 cm⁻¹, 1.4 km/s, 17 ps, 3.1%; branch 3 at q = (0, 1/5, 1/5), ×6, 16 cm⁻¹, 2.2 km/s, 8.1 ps, 2.9%; branch 1 at q = (1/5, 0, 0), ×6, 7 cm⁻¹, 1.2 km/s, 22 ps, 2.8%; branch 1 at q = (1/5, 0, 1/5), ×6, 9 cm⁻¹, 1.2 km/s, 19 ps, 2.1%; branch 1 at q = (0, 1/5, 1/5), ×6, 9 cm⁻¹, 1.2 km/s, 21 ps, 2.1%. The modes nearest Γ also stand for the longer waves that the mesh misses, so their shares, and those of the lowest frequencies, depend on the mesh.", "It would be 9% higher without four-phonon scattering, the same with one isotope of each element, and the same by relaxation times. Tunnelling between modes gives 41% of it, or 0.11 W/(m K), which is left out of the shares of the heat above. Our own correction for the longest sound waves, which phono3py's mesh samples poorly, gives 7% of the conductivity. In grains of 100 nm, whose walls scatter every phonon, it is 0.26 W/(m K), or 93% as much. That includes 0.11 W/(m K) of tunnelling, which was calculated again with the walls' scattering added to the modes' widths. Of the heat in those grains, tunnelling aside, half is carried below 21 cm⁻¹ and nine tenths below 60, and the lowest three branches carry 55%. With tunnelling, the conductivity within such a grain is 0.22 W/(m K) along a, 0.22 along b and 0.33 along c. Tunnelling isn't calculated again for the mean values without four-phonon scattering and with one isotope of each element, but is held at 0.11 W/(m K).", "By the fitted force constants, the lowest optical mode at Γ is 19 cm⁻¹, with 67% of its kinetic energy on Cs (48% on Cs1 and 18% on Cs2) and 33% on Br; and the lowest mode of the waves that double the cell, at q = (1/2, 0, 1/2), is 19 cm⁻¹, with 53% of its kinetic energy on Cs (29% on Cs2 and 24% on Cs1), 35% on Br and 12% on Pb. Under 40 cm⁻¹ the fit can be off by tens of cm⁻¹, and can hide a weak instability. A mode can be low because its atoms are heavy, so these shares needn't show which atom is held most loosely.", "At 300 K its phonons are strongly damped. Heat then also shifts their frequencies, which is left out, and can change the value by a third or more.", "A separate calculation of its harmonic spectrum, by frozen waves, found no imaginary mode at its own wavevectors."]}, "run_times": {"this_property": ["Drawing of randomly displaced supercells: 2 s on 4 vCPUs (AMD EPYC).", "r²SCAN+rVV10 single point, 68 runs: from 8 s (66 atoms, 1 k-point) to 45 s (110 atoms, 4 k-points) on 16 vCPUs, summing to 20 min.", "r²SCAN DFPT permittivity and Born charges with their ground state (22 atoms, 3×3×3 k-mesh, further k-points of its own for the field's response): 25 s on 16 vCPUs (AMD EPYC).", "phono3py and FourPhonon, phonon Boltzmann transport with three-phonon scattering and randomly sampled four-phonon processes, after a fit of force constants to given forces (22 atoms, 375 three-phonon q-points): 10 min on 16 vCPUs (AMD EPYC).", "Together these used 8.0 vCPU-hours."]}}